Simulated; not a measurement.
{"formula": "TlHgPS4", "space_group": "P2_1/m", "property": "orbital make-up of the electronic states", "method": {"name": "r²SCAN+rVV10, with Löwdin's projections of the states", "program": "our DFT code", "known_error": "In our tests on 61 crystals, our DFT code and VASP agreed within 0.05 eV on a centre and 1 point on a share nine times in ten, but another choice of orbitals often changes a share by 10 to 60% of itself, and typically moves a centre by 0.1 eV, or by 0.3 for an early metal's d and 0.7 for a metal's p."}, "notes": ["Our DFT code projects the states on free atoms' orbitals, made orthogonal by Löwdin's method, and our own script averages over energy, so counts and shares are approximate.", "A shell's centre is the mean energy of the middle 80% of its filled states, over all its element's atoms, and its marks are the means around their 10% and 90% points. Its count includes its share of the bonds, so a formally empty shell has one too.", "Energies are from the valence-band top, and states are counted down to −17 eV. A shell may have gaps between its marks, so its centre is a mean and needn't be a level. Weight in a distant band can pull a mark far out, and the centre too.", "The shares of the highest filled and the lowest empty state are means over any states that are degenerate with them. Those within 0.3 eV can differ, since a flatter band nearby can outweigh that state.", "These states are calculated without spin–orbit coupling, which would split Hg 5d and Tl 6p.", "The remaining notes are on the crystal's structure and ground state.", "The gap in r²SCAN+rVV10 is typically 20 to 30% too narrow, by our tests."], "caution": "Some of these results are doubtful; see the notes after them.", "values": {"filled_shells": {"Tl 6s": {"electrons_per_atom": 1.9, "centre_eV": -3.95, "lower_mark_eV": -5.7, "upper_mark_eV": -1.0}, "Tl 6p": {"electrons_per_atom": 0.9, "centre_eV": null, "lower_mark_eV": null, "upper_mark_eV": -0.9}, "Hg 5d": {"electrons_per_atom": 9.9, "centre_eV": -6.25, "lower_mark_eV": -6.8, "upper_mark_eV": -4.8}, "P 3p": {"electrons_per_atom": 2.8, "centre_eV": null, "lower_mark_eV": null, "upper_mark_eV": -4.0}, "S 3p": {"electrons_per_atom": 4.6, "centre_eV": -2.4, "lower_mark_eV": -6.2, "upper_mark_eV": -0.4}}, "shares_within_0.3_eV_of_the_valence_band_top_percent": {"S 3p": 92, "Hg 5d": 4, "Tl 6s": 1, "Tl 6p": 1, "the rest": 2}, "shares_within_0.3_eV_of_the_conduction_band_bottom_percent": {"S 3p": 31, "Tl 6p": 16, "P 3p": 4, "Tl 6s": 1, "Hg 5d": 1, "the rest": 47}, "shares_of_the_highest_filled_state_percent": {"S 3p": 93, "Hg 5d": 5, "the rest": 1}, "shares_of_the_lowest_empty_state_percent": {"S 3p": 34, "Tl 6p": 17, "P 3p": 3, "Tl 6s": 1, "Hg 5d": 1, "the rest": 43}}, "structure": {"cell": {"a": 6.111, "b": 6.814, "c": 8.508, "beta": 106.62}, "sites": [["Tl", "2e", 0.2318, 0.25, 0.07], ["Hg", "2e", 0.2307, 0.25, 0.5492], ["P", "2e", 0.8111, 0.25, 0.6994], ["S", "2e", 0.5823, 0.25, 0.4665], ["S", "2e", 0.6675, 0.25, 0.8827], ["S", "4f", 0.0313, 0.0139, 0.7181]], "relaxed_in": "r²SCAN+rVV10", "starting_structure": "a calculated one from the Alexandria database"}, "ground_state": {"method": "r²SCAN+rVV10", "program": "our DFT code", "energy_above_hull_meV_per_atom": 38, "magnetic_order": "none"}, "notes_on_the_results": {"notes": ["Part of Tl 6p lies far down, among the s bands, which pull its lower mark down to −14.0 eV, and can pull its centre too, which comes out at −4.36 eV, so neither is given as a value.", "Part of P 3p lies far down, among the s bands, which pull its lower mark down to −13.0 eV, and can pull its centre too, which comes out at −7.75 eV, so neither is given as a value.", "The rest of the states lies in shells that aren't named, such as most elements' outer s, or in no orbital, as between the atoms. At the conduction-band bottom it is so large that the named shells are a poor description. Most metals' empty p shells aren't projected on, so their neighbours' counts and shares take in part of that weight.", "The remaining notes are on the crystal's structure and ground state.", "The crystal's relaxation moved far from the starting structure.", "The crystal's strongest bonds, judged by their lengths, formed layers before its relaxation, and now form a three-dimensional network."]}, "run_times": {"this_property": ["Our DFT code, r²SCAN+rVV10 single point with density of states (14 atoms, 60 k-points, 560-point k-mesh for the density of states): 43 s on 16 vCPUs (Intel Xeon)."]}}